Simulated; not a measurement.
{"formula": "HfRh5P", "space_group": "P4/mmm", "property": "plasma frequency and Fermi velocity", "method": {"name": "r²SCAN", "program": "The DFT code and BoltzTraP2 26.3.1", "known_error": "In our tests on 28 metals, its plasma frequencies missed the measured ones by 13% in the median and were mostly too high, most of all in the magnets Fe and FeSn, at 1.7 and 2.6 times the measured."}, "notes": ["BoltzTraP2 interpolated the bands from 480 irreducible k-points. The sums over the Fermi surface are at 300 K, without spin–orbit coupling. The plasma frequency is Drude's, unscreened. All electrons are taken to have one mean free path λ, which isn't calculated. Correlations that make electrons heavier are left out."], "structure": {"cell": {"a": 3.902, "c": 6.714}, "sites": [["Hf", "1a", 0, 0, 0], ["Rh", "1c", 0.5, 0.5, 0], ["Rh", "4i", 0, 0.5, 0.2972], ["P", "1d", 0.5, 0.5, 0.5]], "relaxed_in": "r²SCAN", "starting_structure": "a calculated one from the Alexandria database"}, "values": {"plasma_frequency_eV": 4.76, "rms_fermi_velocity_1e5_m_per_s": 5.08, "resistivity_times_mean_free_path_1e-16_ohm_m2": 12.0, "lowest_plasma_frequency_eV": 4.64, "highest_plasma_frequency_eV": 4.98, "resistivity_times_mean_free_path_along_best_axis_1e-16_ohm_m2": 10.9, "resistivity_times_mean_free_path_along_worst_axis_1e-16_ohm_m2": 12.7}, "ground_state": {"method": "r²SCAN", "program": "dft", "energy_above_hull_meV_per_atom": 13, "magnetic_order": "none"}, "notes_on_the_results": {"notes": ["The plasma frequency is 4.64 eV in the ab plane and 4.98 along c, with a root mean square of 4.76. On their own k-mesh, these sums have 0.49 states per eV and atom at the Fermi level.", "The resistivity times λ is 12.7 × 10⁻¹⁶ Ω m² in the ab plane and 10.9 along c, with a harmonic mean of 12.0."]}, "run_times": {"this_property": ["r²SCAN single point with band energies, 2 runs (7 atoms, 392 k-points): 13 s (bands at 84 k-points) and 17 s (bands at 192 k-points) on 4 vCPUs (AMD EPYC).", "r²SCAN single point with band energies, 3 runs (7 atoms, 392 k-points): from 9 s (bands at 320 k-points) to 10 s (bands at 480 k-points) on 16 vCPUs (AMD EPYC), summing to 29 s.", "BoltzTraP2, band interpolation and Boltzmann transport, 3 runs (7 atoms, 9 bands): from 7 s (192 irreducible k-points) to 11 s (480 irreducible k-points) on 4 vCPUs (AMD EPYC), summing to 26 s.", "Together these used 11 vCPU-minutes."]}}